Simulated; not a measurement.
{"formula": "La2Ta2O7F2", "space_group": "C2/m", "property": "relaxed structure and formation energy", "method": {"name": "r²SCAN", "program": "dft", "known_error": "On oxides and halides in our tests, it missed measured formation enthalpies by 0.07 eV per atom and volumes by 1% on average. Its competing phases and elements may have used any of our builds. Put on one zero, their energies agreed within 0.13 meV per atom in nine of ten, but about one magnetic run in fifty ended in another state."}, "notes": ["A learned potential took the relaxation's first steps, and DFT finished it. No distortion of lower symmetry was looked for, except any that an order of spins or orbitals brings, so the crystal may be unstable against one.", "The values with spin–orbit coupling rest on a further run, with no atom moved. All the others leave it out.", "The hull is built from a list of measured and predicted phases of these elements, in the same method. Most of those were relaxed by a learned potential and then loosely by DFT, which in a few left the potential's cell as it was.", "In our tests the cohesive energies of 22 transition metals missed by 0.4 eV per atom on average, and a compound carries its elements' errors in proportion.", "A label such as O1 counts that element's sites, in the structure's order.", "The formation energy is relative to double hcp La, bcc Ta, O₂ molecules and F₂ molecules.", "Our list of phases has no other structure of this formula, so none was compared.", "In a wide-gap oxide of Ti, V, Nb, Ta, Mo or W, the gap in r²SCAN is typically 0 to 15% below the measured edge of absorption, by our tests."], "structure": {"cell": {"a": 15.532, "b": 3.915, "c": 6.719, "beta": 114.54}, "sites": [["La", "4i", 0.2991, 0, 0.3013], ["Ta", "4i", 0.0377, 0, 0.3073], ["O", "2a", 0, 0, 0], ["O", "4i", 0.0823, 0, 0.6634], ["O", "4i", 0.1757, 0, 0.4279], ["O", "4i", 0.4531, 0, 0.6588], ["F", "4i", 0.2884, 0, 0.9193]], "relaxed_in": "r²SCAN", "before_relaxation": {"source": "a guess, made by putting other elements into another crystal's structure, and relaxing or resizing it with learned potentials", "space_group": "C2/m", "cell": {"a": 15.494, "b": 3.909, "c": 6.731, "beta": 115.06}, "sites": [["La", "4i", 0.2974, 0, 0.2996], ["Ta", "4i", 0.037, 0, 0.3075], ["O", "2a", 0, 0, 0], ["O", "4i", 0.0837, 0, 0.6658], ["O", "4i", 0.1757, 0, 0.4291], ["O", "4i", 0.4534, 0, 0.6577], ["F", "4i", 0.2906, 0, 0.921]]}}, "values": {"formation_energy_eV_per_atom": -3.658, "energy_above_hull_meV_per_atom": 0, "cohesive_energy_eV_per_atom": 7.15, "band_gap_eV": 3.61, "gap_is_direct": false, "least_direct_gap_eV": 4.0, "density_g_per_cm3": 7.06, "volume_Å3_per_atom": 14.29, "magnetic_order": "none", "formation_energy_with_spin_orbit_eV_per_atom": -3.656, "band_gap_with_spin_orbit_eV": 3.57, "least_direct_gap_with_spin_orbit_eV": 3.93, "dimensions_of_bonding": 3, "is_polar": false, "nearest_neighbours_Å": {"Ta–O": 1.9, "La–O": 2.4, "La–F": 2.49}, "neighbours": {"La": "6 O (1 at 2.40, 3 at 2.59 and 2 at 2.63 Å) and 3 F (2 at 2.49 and 1 at 2.50 Å)", "Ta": "6 O at 1.90 to 2.20 Å [TaO₆ octahedron, uneven bonds, angles 76 to 104°]", "O1": "2 Ta at 1.90 Å (180° apart)", "O2": "2 Ta at 1.96 and 2.20 Å (103° apart) and 2 La at 2.63 Å", "O3": "1 Ta at 1.95 Å and 3 La (1 at 2.40 and 2 at 2.59 Å)", "O4": "2 Ta at 1.97 Å (168° apart) and 1 La at 2.59 Å", "F": "3 La (2 at 2.49 and 1 at 2.50 Å)"}, "shortest_distances_of_other_pairs_Å": {"Ta–Ta": 3.26, "La–Ta": 3.41, "La–La": 3.91}, "lowest_mixture_of_other_formulas": [{"formula": "LaTaO4", "space_group": "P2_1/c", "share_of_atoms": 0.462, "formation_energy_eV_per_atom": -3.521, "structure_is_from": "the Materials Project"}, {"formula": "LaTa3O9", "space_group": "P2_1/m", "share_of_atoms": 0.333, "formation_energy_eV_per_atom": -3.315, "structure_is_by_analogy": true}, {"formula": "LaF3", "space_group": "P-3c1", "share_of_atoms": 0.205, "formation_energy_eV_per_atom": -4.508, "structure_is_from": "the Materials Project"}], "energy_above_that_mixture_meV_per_atom": -3}, "notes_on_the_results": {"notes": ["Through its 6 O and 3 F, La shares faces with 2 La and 2 Ta, edges with 4 La, and corners with 3 Ta. Through its 6 O, Ta shares faces with 2 La, an edge with 1 Ta, and corners with 3 La and 3 Ta (Ta–O–Ta 168 to 180°).", "The relaxed crystal is itself among the listed phases, one built by analogy with a form of Pr₂Ta₂O₇Cl₂.", "No moments survive from a start with parallel spins.", "The band gap is indirect, from a point near k = (0, 0.47, 0) to the zone-boundary point k = (1, 0, −0.5). The least direct gap lies at Γ. Here k is in the reciprocal axes of the conventional cell."]}, "run_times": {"relaxation_and_ground_state": ["The learned potential PET-MAD, first guess at the structure, which DFT may not use (13 atoms): 12 s on 4 vCPUs (AMD EPYC).", "r²SCAN single point, 3 runs (13 atoms): from 11 s (48 k-points, spin-polarised) to 18 s (240 k-points) on 4 vCPUs (AMD EPYC), summing to 41 s.", "r²SCAN relaxation (13 atoms, 48 k-points, 7 steps): 14 s on 4 vCPUs (AMD EPYC).", "r²SCAN single point with band energies (13 atoms, 48 k-points, bands at 105 k-points): 8 s on 16 vCPUs (AMD EPYC).", "r²SCAN single point with band energies (13 atoms, 48 k-points, bands at 29 k-points): 10 s on 4 vCPUs (AMD EPYC).", "r²SCAN+SOC single point with band energies (13 atoms, 36 k-points, bands at 11 k-points): 8 s on 16 vCPUs (AMD EPYC).", "Together these used 9.4 vCPU-minutes."]}}